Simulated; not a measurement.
{"formula": "MgRhCuAu", "space_group": "Pmmm", "property": "optical response and colour of a metal", "method": {"name": "r²SCAN", "program": "dft", "known_error": "In our tests on 21 metals, its reflectance near 633 nm missed the measured one by 4 percentage points in the median, but by 19 to 28 in copper, TiN and AuAl₂, and in an earlier test by 38 in VN."}, "notes": ["The spectrum is that of independent particles, without local fields or spin–orbit coupling. The free electrons' damping isn't calculated, but taken as 0.1 eV. The transitions between bands are smeared by 0.1 eV, and their lifetimes, which would smooth peaks and dips, are left out.", "A reflectance is a flat surface's at normal incidence, and the colour is that of its mirror reflection in daylight. They and ε are means over polarisations. The film is free-standing and has that mean ε, and the sunlight is AM1.5G. The sphere is far smaller than the wavelength, and a value for a range is a mean over photon energy.", "r²SCAN puts the filled d bands of Cu and Au too high, so any transitions from them begin too low, in a true metal by some tenths of an eV.", "The lowest plasmon is taken as the first energy at which ε₁ rises through zero with an ε₂ under 2, or under 5 if that zero is sharp."], "values": {"unscreened_plasma_energy_of_free_electrons_eV": 5.46, "least_unscreened_plasma_energy_over_polarisations_eV": 5.06, "polarisation_of_plasmon_and_onset": "along b", "lowest_plasmon_eV": null, "interband_onset_eV": null, "reflectance_percent": {"450 nm": 51, "550 nm": 54, "633 nm": 59, "650 nm": 60}, "permittivity_at_633_nm": {"ε1": -5.3, "ε2": 17}, "interband_ε2": {"0.5 eV": 40, "0.75 eV": 35, "1 eV": 26, "1.25 eV": 21, "1.5 eV": 21, "2 eV": 17, "3 eV": 12, "5 eV": 5.6}, "plasmonic_quality_−ε1/ε2_at_633_nm": 0.3, "colour_CIELAB": {"L*": 79, "a*": 2, "b*": 3, "C*": 4}, "sunlight_absorbed_by_an_opaque_piece_percent": 38, "daylight_through_a_10_nm_film_percent": 27, "width_of_hyperbolic_range_eV": 0.0, "absorption_of_a_small_sphere_in_water_um2_per_um3": {"400 to 700 nm": 18, "700 to 1350 nm": 5.6}, "mean_interband_ε2_from_800_to_2500_nm": 28}, "structure": {"cell": {"a": 3.619, "b": 3.957, "c": 4.072}, "sites": [["Mg", "1a", 0, 0, 0], ["Rh", "1f", 0.5, 0.5, 0], ["Cu", "1g", 0, 0.5, 0.5], ["Au", "1d", 0.5, 0, 0.5]], "relaxed_in": "r²SCAN", "starting_structure": "a calculated one from the Alexandria database"}, "ground_state": {"method": "r²SCAN", "program": "dft", "energy_above_hull_meV_per_atom": 15, "magnetic_order": "none"}, "notes_on_the_results": {"notes": ["The free electrons' plasma energy is 5.46 eV (5.1 along a, 5.9 along b and 5.4 along c). The plasmon is given for light polarised along b, where the crystal conducts best. That polarisation's ε₁ first rises through zero at 7.59 eV, but with an ε₂ of 2.8 that is too damped to count as a plasmon. With such a loss a zero counts only if its width is under a fifth of its energy, and this one's width is more than that energy. That polarisation has no plasmon up to 24 eV.", "For light polarised along b, the ε₂ of the transitions between bands is already over 1 at 0.3 eV, the lowest energy that is looked at, so no onset is given.", "At 633 nm, depending on the polarisation, it reflects 64% along a, 54% along b and 59% along c, a contrast of 10 points.", "The absorption of a small sphere of it in water has no strong, clear peak between 0.5 and 5 eV, but rises to 86 μm² per μm³ by 5 eV. The sphere's plasmon needs ε₁ near −3.5 and a small ε₂.", "From 1.19 eV to 1.75 eV, ε₁ is negative for one polarisation and positive for another, and that is the widest of several such stretches. But to count as hyperbolic it has to be larger in size than ε₂ in both, and no such range is 0.05 eV wide. Within that stretch it comes nearest at 1.48 eV, where ε is −6.2 + 26i along a, −13 + 17i along b and 6.3 + 23i along c."]}, "run_times": {"this_property": ["r²SCAN single point with independent-particle optics (4 atoms, 1,008 k-points, 504-point k-mesh for the optics, 58 bands, k·p interpolation between the k-points): 45 s on 4 vCPUs (AMD EPYC)."]}}